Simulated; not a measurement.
{"formula": "HfRh", "space_group": "Pm-3m", "property": "relaxed structure and ground state", "method": {"name": "PBE", "program": "dft", "in_general": "The crystal is relaxed with density functional theory in a plane-wave PAW code, using PBE, a GGA functional, with spin. DFT starts from a learned potential's guess (PET-MAD or PET-OMat) where that lies near the starting structure, and from the starting structure too where the guess goes far. A few collinear magnetic orders are tried wherever a moment survives, and the relaxation keeps the starting symmetry unless such an order lowers it. All this is at 0 K, for perfectly ordered crystals, without zero-point energy, spin–orbit coupling, a Hubbard U or long-range dispersion forces."}, "structure": {"cell": {"a": 3.274}, "sites": [["Hf", "1a", 0, 0, 0], ["Rh", "1b", 0.5, 0.5, 0.5]], "relaxed_in": "PBE", "starting_structure": "a measured one from the Crystallography Open Database", "before_relaxation": {"space_group": "Pm-3m", "cell": {"a": 3.227}, "sites": [["Hf", "1a", 0, 0, 0], ["Rh", "1b", 0.5, 0.5, 0.5]]}}, "values": {"volume_Å3_per_atom": 17.55, "density_g_per_cm3": 13.31, "formation_energy_eV_per_atom": -0.823, "band_gap_eV": 0.0, "magnetic_order": "none"}, "measured": ["Measured at an unlisted temperature: a = 3.227 Å (Zeitschrift für Metallkunde 55, 704, 1964; COD 1522742). The relaxed volume is 4.4% larger."], "notes_on_the_results": {"notes": ["Relaxed HfRh: space group Pm-3m, 2 atoms in the primitive cell, 17.55 Å³ per atom, 13.31 g/cm³", "Neighbours: Hf has 8 Rh at 2.84 Å and 6 Hf at 3.27 Å. Rh has 8 Hf at 2.84 Å and 6 Rh at 3.27 Å.", "Formation energy: −0.823 eV per atom, from hcp Hf (space group P6_3/mmc) and fcc Rh (space group Fm-3m).", "Magnetism: no moments. No lower state came from starting with parallel or opposed spins.", "Band gap (PBE): none, so it is a metal. The density of states at the Fermi level, averaged over about 0.1 eV, is 0.93 per eV per atom."]}, "run_times": {"this_calculation": ["PBE single point, 13 runs: from 1 s (2 atoms, 256 k-points, spin-polarised) to 21 s (4 atoms, 1,024 k-points, spin-polarised, light settings) on 4 vCPUs, summing to 72 s.", "PBE relaxation, 2 runs (2 atoms): 4 s (5,488 k-points, 2 steps) and 5 s (2,916 k-points, 5 steps) on 4 vCPUs (AMD EPYC).", "PBE single point with band energies (2 atoms, 1,372 k-points, bands at 204 k-points): 3 s on 4 vCPUs (Intel Xeon).", "Together these used 5.6 vCPU-minutes."]}}